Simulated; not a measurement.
{"material": "amorphous Ti₀.₉Al₀.₁O₁.₉₅ on monolayer MoS₂", "family": "amorphous insulators on monolayer channels", "design": {"channel": "MoS2", "host": "Ti", "guest": "Al", "share": 0.1, "nitrogen": 0}, "what": "one periodic stack of amorphous Ti₀.₉Al₀.₁O₁.₉₅ and monolayer MoS₂, with two interfaces", "formula": "Al4Mo12Ti36H8O82S24", "method": "A stack is periodic, with one perfect trigonal prismatic sheet of 12 formula units between the two faces of a film of the insulator. The film was melted and quenched alone by the learned potential PET-MAD, with every mass set to 25 u, and four hydrogens on each face, which extra anions balance (two H₂O in an oxide). Restraints kept it within 21 Å, the anions apart, and each hydrogen on an anion near its face. That potential, with D3's dispersion, laid the sheet on the film and set the stack's height. Then r²SCAN+rVV10 relaxed its atoms for up to about eight steps at Γ, and r²SCAN at one other k-point lined up the sheet and the film's middle by the potentials at their atoms. The insulator's edges are medians over 6 cells of the glass alone, which PET-MAD quenched and r²SCAN relaxed. They are from PBE0 with 1/ε∞ of exact exchange, in one snapshot of PET-MAD's zero-point and 300 K vibrations. The sheet is cut from the 2H crystal, as r²SCAN+rVV10 relaxes that. Its edges are the free sheet's in HSE06, each moved as spin–orbit coupling moves r²SCAN's. The code is our DFT code, but for the crystal, the spin–orbit shifts and the glass's ε∞, which are VASP's.", "check_against_measurements": {"summary": "This method failed its check, against 20 barriers for holes by photoemission on MoS₂ and WS₂ of one or more layers. A change of insulator was 1.31 eV off (root mean square), where 0.5 was allowed and predicting no change gives 1.28. The values were 1.0 eV off, and the worst, one each of TiO₂ and ZnO, 2.5 eV. Three changes of channel on silica were 0.95 eV off, against 0.57. Six conduction edges by internal photoemission were from 0.4 eV too low to 1.4 eV too high. These figures are from before hydrogen was tethered to the anions in the melt. The channel's gap, which the barrier for electrons subtracts, is unchecked, as are the density, the permittivity and the bonds.", "properties": {}}, "caveats": ["The barriers rest on the dipoles of the film's faces, which the potential and the assumed amount of hydrogen set, and the standard errors leave that out. The potential feels no long-range field, and nothing keeps a film unpolarised. So a stack's barriers are for the film's middle, between faces whose own can differ by 2 eV. An insulator that is grown on a sheet may meet it quite differently, and its screening of the sheet's gap isn't included.", "A stack has a gap if r²SCAN gives it over 0.3 eV at its one k-point. The others are averaged in, and the mean is unsound if they are the majority.", "By our own rule, a cell is partly crystallised if its cations' strongest Bragg peak is over half a perfect crystal's. Glassy ones have 0.15 to 0.4 of it, and some lie between.", "The hybrid's gaps of these glasses can miss those of real films by about 2 eV either way. Silica's is 9.9 eV against a measured 8.9 (Afanas'ev and Stesmans, 2000).", "The quick quench leaves defects in some films, such as molecules of water, or silicon with under four anions."], "against_photoemission": "This very pair wasn't compared. In the check's TiO₂ on monolayer MoS₂, the barrier for holes is within 0.1 eV of one group's measured value. In the check's TiO₂ on multilayer MoS₂, the barrier for holes is 2.49 eV above one group's measured value. Those two groups' measurements conflict by about 2.5 eV, once the calculated change with thickness is allowed for. This design may miss by another amount.", "this_stack": {"electron_barrier_ev": -0.046, "hole_barrier_ev": 2.713, "r2scan_gap_at_one_k_point_ev": 1.193}, "mean_of_all_stacks": {"electron_barrier_ev": 0.378, "hole_barrier_ev": 2.288, "percent_with_a_gap": 100.0}, "partly_crystallised": false, "strongest_bragg_peak_of_the_cations": 0.24, "closest_pair_across_without_hydrogen": {"atoms": "S–O", "angstrom": 2.76}, "hydrogens_on_no_anion": 0, "quench_ps": 14.7, "structure_from_learned_potential": {"lattice_angstrom": [[11.0, 0.0, 0.0], [-5.5, 9.526, 0.0], [0.0, 0.0, 26.91]], "sites_fractional": [["Mo", 0.1636, 0.6772, 0.0482], ["S", 0.8298, 0.3438, 0.9897], ["S", 0.829, 0.344, 0.1054], ["Mo", 0.3301, 0.011, 0.0475], ["S", 0.9982, 0.6772, 0.9907], ["S", 0.9955, 0.6769, 0.1056], ["Mo", 0.1632, 0.1779, 0.0474], ["S", 0.83, 0.8472, 0.9907], ["S", 0.8289, 0.8436, 0.1056], ["Mo", 0.329, 0.5104, 0.0472], ["S", 0.9958, 0.1773, 0.9901], ["S", 0.9973, 0.1784, 0.1057], ["Mo", 0.4959, 0.8441, 0.0477], ["S", 0.1622, 0.5108, 0.9899], ["S", 0.163, 0.5103, 0.1055], ["Mo", 0.4951, 0.3433, 0.0466], ["S", 0.1628, 0.0106, 0.9898], ["S", 0.1637, 0.0117, 0.1053], ["Mo", 0.6623, 0.6778, 0.047], ["S", 0.3286, 0.3442, 0.9892], ["S", 0.3299, 0.3446, 0.1048], ["Mo", 0.8293, 0.0117, 0.0484], ["S", 0.4956, 0.6778, 0.9894], ["S", 0.4956, 0.6772, 0.1051], ["Mo", 0.6627, 0.1775, 0.0475], ["S", 0.3293, 0.8436, 0.99], ["S", 0.33, 0.8451, 0.1055], ["Mo", 0.8293, 0.51, 0.0473], ["S", 0.4964, 0.1768, 0.9894], ["S", 0.4963, 0.1784, 0.1049], ["Mo", 0.9963, 0.8442, 0.0478], ["S", 0.6632, 0.511, 0.9892], ["S", 0.6609, 0.51, 0.1039], ["Mo", 0.9961, 0.344, 0.0478], ["S", 0.6632, 0.0107, 0.9901], ["S", 0.6618, 0.0111, 0.1056], ["O", 0.2814, 0.9185, 0.7381], ["O", 0.5647, 0.9041, 0.6077], ["O", 0.4964, 0.9032, 0.3988], ["Ti", 0.7333, 0.2209, 0.5364], ["O", 0.7522, 0.0625, 0.8041], ["Ti", 0.0935, 0.3405, 0.5382], ["O", 0.7843, 0.8253, 0.8219], ["Ti", 0.8176, 0.2544, 0.4066], ["O", 0.8117, 0.7354, 0.2958], ["O", 0.2869, 0.4867, 0.838], ["O", 0.2132, 0.2051, 0.4037], ["Ti", 0.5527, 0.8736, 0.5379], ["O", 0.9039, 0.3082, 0.5744], ["O", 0.7366, 0.1556, 0.6686], ["O", 0.8122, 0.9372, 0.6273], ["Ti", 0.1046, 0.1911, 0.7354], ["Ti", 0.6645, 0.8802, 0.7859], ["Al", 0.2516, 0.5321, 0.6918], ["Ti", 0.7747, 0.7668, 0.5925], ["Ti", 0.1543, 0.6876, 0.5311], ["O", 0.2705, 0.9763, 0.4163], ["O", 0.1059, 0.4217, 0.6564], ["Ti", 0.6796, 0.6541, 0.7095], ["Ti", 0.6068, 0.6132, 0.4953], ["O", 0.879, 0.4189, 0.6613], ["Ti", 0.1372, 0.5399, 0.4341], ["Ti", 0.8375, 0.4981, 0.4736], ["O", 0.0864, 0.4946, 0.5036], ["O", 0.7093, 0.7994, 0.3826], ["O", 0.236, 0.7026, 0.6794], ["O", 0.5714, 0.7044, 0.5588], ["Al", 0.1487, 0.4662, 0.8006], ["O", 0.7124, 0.046, 0.5336], ["O", 0.4603, 0.9716, 0.5013], ["O", 0.7166, 0.8917, 0.7211], ["O", 0.5417, 0.4681, 0.5451], ["O", 0.2663, 0.1586, 0.7331], ["O", 0.9894, 0.6757, 0.4911], ["O", 0.9412, 0.4586, 0.416], ["O", 0.4065, 0.4929, 0.344], ["O", 0.3419, 0.7673, 0.5612], ["O", 0.4808, 0.8398, 0.7914], ["O", 0.0669, 0.2932, 0.7757], ["O", 0.0101, 0.0017, 0.3644], ["O", 0.5631, 0.174, 0.5643], ["Ti", 0.2999, 0.0415, 0.6898], ["O", 0.8565, 0.6661, 0.6119], ["Ti", 0.4329, 0.5328, 0.5957], ["O", 0.4867, 0.8823, 0.6925], ["O", 0.2569, 0.7211, 0.4624], ["O", 0.7901, 0.4396, 0.539], ["O", 0.7108, 0.5429, 0.4599], ["Ti", 0.8676, 0.5103, 0.6032], ["O", 0.3808, 0.1491, 0.3324], ["O", 0.9289, 0.7046, 0.3837], ["O", 0.0089, 0.0178, 0.7652], ["O", 0.1438, 0.8775, 0.3239], ["O", 0.7301, 0.3368, 0.8603], ["O", 0.4478, 0.3682, 0.7876], ["O", 0.1442, 0.0251, 0.6564], ["O", 0.9843, 0.9235, 0.5721], ["Ti", 0.5103, 0.3217, 0.5845], ["O", 0.0822, 0.8389, 0.814], ["Ti", 0.3487, 0.7968, 0.7423], ["Ti", 0.3661, 0.795, 0.6328], ["O", 0.2768, 0.4506, 0.5555], ["Ti", 0.3599, 0.0168, 0.5596], ["O", 0.6816, 0.2356, 0.368], ["O", 0.0012, 0.9688, 0.4628], ["O", 0.7595, 0.5401, 0.2094], ["Ti", 0.9952, 0.8538, 0.5103], ["O", 0.6686, 0.3862, 0.6235], ["Ti", 0.7805, 0.5604, 0.2759], ["Ti", 0.0307, 0.128, 0.4252], ["O", 0.8001, 0.073, 0.4256], ["Ti", 0.9358, 0.8369, 0.7817], ["O", 0.5, 0.3476, 0.4002], ["Ti", 0.4232, 0.3401, 0.7218], ["Ti", 0.377, 0.4053, 0.4038], ["O", 0.819, 0.6091, 0.8122], ["O", 0.1881, 0.6525, 0.3679], ["Ti", 0.3693, 0.9013, 0.4421], ["Ti", 0.6785, 0.9698, 0.6659], ["O", 0.7564, 0.3462, 0.7514], ["Ti", 0.0163, 0.0504, 0.6238], ["O", 0.6393, 0.6683, 0.6441], ["Ti", 0.2209, 0.0443, 0.3633], ["O", 0.6363, 0.4182, 0.3061], ["O", 0.187, 0.8837, 0.5286], ["O", 0.3327, 0.1592, 0.564], ["O", 0.0619, 0.6157, 0.5863], ["O", 0.4216, 0.3799, 0.6294], ["O", 0.5698, 0.5799, 0.8675], ["Ti", 0.6518, 0.8967, 0.4192], ["Al", 0.5532, 0.2836, 0.3504], ["O", 0.7979, 0.7463, 0.5222], ["O", 0.0538, 0.2102, 0.5918], ["Al", 0.7488, 0.6711, 0.8585], ["O", 0.981, 0.2469, 0.3777], ["Ti", 0.9454, 0.2824, 0.6431], ["Ti", 0.0543, 0.6971, 0.3415], ["O", 0.9831, 0.1516, 0.6813], ["O", 0.6239, 0.4645, 0.7089], ["O", 0.0586, 0.2341, 0.484], ["O", 0.9514, 0.5775, 0.2935], ["O", 0.38, 0.6171, 0.6427], ["O", 0.0108, 0.4914, 0.8171], ["O", 0.5605, 0.6475, 0.7621], ["Ti", 0.8338, 0.4499, 0.8096], ["Ti", 0.4537, 0.5221, 0.8159], ["O", 0.2177, 0.4523, 0.4154], ["Ti", 0.8693, 0.8183, 0.3559], ["O", 0.2883, 0.3925, 0.7126], ["O", 0.3382, 0.9574, 0.6262], ["O", 0.4631, 0.5351, 0.4549], ["O", 0.6013, 0.806, 0.4784], ["O", 0.8639, 0.7442, 0.7223], ["O", 0.753, 0.2757, 0.4698], ["O", 0.4827, 0.1991, 0.6893], ["O", 0.2513, 0.5943, 0.7539], ["Ti", 0.6901, 0.3205, 0.6898], ["O", 0.8575, 0.7133, 0.9092], ["H", 0.4823, 0.4995, 0.3239], ["H", 0.6902, 0.4601, 0.1913], ["H", 0.2725, 0.6631, 0.3528], ["H", 0.0649, 0.3294, 0.3661], ["H", 0.9543, 0.75, 0.9003], ["H", 0.1742, 0.9182, 0.8076], ["H", 0.8507, 0.1297, 0.7987], ["H", 0.709, 0.2405, 0.8606]]}, "structure_after_r2scan": {"lattice_angstrom": [[11.0, 0.0, 0.0], [-5.5, 9.526, 0.0], [0.0, 0.0, 26.91]], "sites_fractional": [["Mo", 0.1669, 0.6954, 0.0465], ["S", 0.8331, 0.3621, 0.9874], ["S", 0.8326, 0.3622, 0.1035], ["Mo", 0.3324, 0.0284, 0.0456], ["S", 0.0023, 0.6957, 0.9888], ["S", 0.9989, 0.6952, 0.104], ["Mo", 0.1657, 0.1954, 0.0454], ["S", 0.8331, 0.8644, 0.9881], ["S", 0.8322, 0.8619, 0.1039], ["Mo", 0.3328, 0.5287, 0.0454], ["S", 0.9988, 0.1954, 0.9877], ["S", 0.0001, 0.1961, 0.1038], ["Mo", 0.4994, 0.8624, 0.0457], ["S", 0.166, 0.5293, 0.9877], ["S", 0.1667, 0.5281, 0.104], ["Mo", 0.4983, 0.3614, 0.045], ["S", 0.1654, 0.028, 0.9875], ["S", 0.1659, 0.029, 0.1036], ["Mo", 0.6661, 0.6963, 0.0452], ["S", 0.3319, 0.3619, 0.987], ["S", 0.3326, 0.3618, 0.1033], ["Mo", 0.8328, 0.0294, 0.0462], ["S", 0.4993, 0.6961, 0.9873], ["S", 0.4993, 0.6954, 0.1034], ["Mo", 0.6658, 0.1957, 0.0455], ["S", 0.3323, 0.8614, 0.9879], ["S", 0.3335, 0.8629, 0.1041], ["Mo", 0.8331, 0.5289, 0.0454], ["S", 0.4986, 0.1945, 0.9873], ["S", 0.499, 0.1957, 0.1034], ["Mo", 0.999, 0.862, 0.0458], ["S", 0.6659, 0.5286, 0.9874], ["S", 0.6647, 0.5282, 0.1024], ["Mo", 0.9997, 0.3623, 0.0457], ["S", 0.6664, 0.0289, 0.9877], ["S", 0.6657, 0.0295, 0.1038], ["O", 0.2833, 0.9181, 0.7393], ["O", 0.5637, 0.8949, 0.6076], ["O", 0.497, 0.8964, 0.3991], ["Ti", 0.7329, 0.2152, 0.5366], ["O", 0.7517, 0.0555, 0.7963], ["Ti", 0.0939, 0.3336, 0.5391], ["O", 0.7816, 0.8207, 0.8205], ["Ti", 0.8183, 0.2475, 0.407], ["O", 0.8142, 0.7323, 0.2977], ["O", 0.2825, 0.4783, 0.8371], ["O", 0.2136, 0.1969, 0.4044], ["Ti", 0.5495, 0.8662, 0.538], ["O", 0.9029, 0.299, 0.5748], ["O", 0.7406, 0.1428, 0.6679], ["O", 0.8131, 0.9293, 0.6276], ["Ti", 0.102, 0.1872, 0.7364], ["Ti", 0.6603, 0.8711, 0.7852], ["Al", 0.2457, 0.5276, 0.6926], ["Ti", 0.7731, 0.76, 0.5922], ["Ti", 0.1525, 0.679, 0.5317], ["O", 0.2649, 0.9649, 0.4168], ["O", 0.1019, 0.4148, 0.6569], ["Ti", 0.6786, 0.6556, 0.7097], ["Ti", 0.6042, 0.606, 0.4959], ["O", 0.8732, 0.4104, 0.6623], ["Ti", 0.1377, 0.5327, 0.4343], ["Ti", 0.837, 0.4911, 0.4737], ["O", 0.0857, 0.4871, 0.5039], ["O", 0.707, 0.7871, 0.3858], ["O", 0.2325, 0.6993, 0.6795], ["O", 0.5697, 0.6965, 0.559], ["Al", 0.1423, 0.46, 0.8017], ["O", 0.7087, 0.0386, 0.5331], ["O", 0.4559, 0.9634, 0.501], ["O", 0.7106, 0.8707, 0.7198], ["O", 0.5405, 0.4612, 0.5461], ["O", 0.2644, 0.156, 0.7308], ["O", 0.9883, 0.6678, 0.4919], ["O", 0.9417, 0.4515, 0.4165], ["O", 0.4098, 0.4812, 0.3443], ["O", 0.3398, 0.7602, 0.5618], ["O", 0.4765, 0.83, 0.7914], ["O", 0.0583, 0.2884, 0.7753], ["O", 0.0086, 0.9949, 0.3657], ["O", 0.5609, 0.1696, 0.5627], ["Ti", 0.3014, 0.0372, 0.6898], ["O", 0.8551, 0.6593, 0.6117], ["Ti", 0.4329, 0.5285, 0.5976], ["O", 0.4842, 0.8752, 0.693], ["O", 0.2568, 0.713, 0.4634], ["O", 0.7912, 0.4325, 0.5393], ["O", 0.7092, 0.5353, 0.461], ["Ti", 0.8656, 0.5032, 0.6036], ["O", 0.3815, 0.1415, 0.3335], ["O", 0.9299, 0.6992, 0.3863], ["O", 0.0094, 0.0134, 0.7657], ["O", 0.1396, 0.8709, 0.3236], ["O", 0.7214, 0.3561, 0.864], ["O", 0.446, 0.3588, 0.7876], ["O", 0.1421, 0.0122, 0.6563], ["O", 0.9829, 0.9161, 0.572], ["Ti", 0.5066, 0.3148, 0.5854], ["O", 0.0802, 0.8322, 0.8134], ["Ti", 0.3449, 0.7917, 0.7429], ["Ti", 0.3652, 0.7895, 0.6335], ["O", 0.2769, 0.4463, 0.557], ["Ti", 0.3578, 0.0112, 0.5595], ["O", 0.6823, 0.2286, 0.3685], ["O", 0.0004, 0.9617, 0.4633], ["O", 0.7666, 0.5443, 0.2116], ["Ti", 0.9942, 0.8464, 0.5107], ["O", 0.6661, 0.3797, 0.6231], ["Ti", 0.7818, 0.5573, 0.277], ["Ti", 0.031, 0.1211, 0.4254], ["O", 0.8009, 0.0664, 0.4264], ["Ti", 0.9347, 0.8314, 0.7809], ["O", 0.5006, 0.3371, 0.4026], ["Ti", 0.4195, 0.337, 0.7221], ["Ti", 0.378, 0.3954, 0.4044], ["O", 0.8182, 0.6092, 0.8093], ["O", 0.1897, 0.65, 0.3691], ["Ti", 0.3676, 0.8925, 0.4417], ["Ti", 0.6765, 0.9582, 0.6659], ["O", 0.7548, 0.3416, 0.7535], ["Ti", 0.0172, 0.043, 0.6241], ["O", 0.6357, 0.6607, 0.6437], ["Ti", 0.2199, 0.0368, 0.3633], ["O", 0.6371, 0.4172, 0.3089], ["O", 0.1848, 0.8753, 0.5295], ["O", 0.3284, 0.1524, 0.5647], ["O", 0.0601, 0.6053, 0.5869], ["O", 0.4191, 0.3737, 0.6311], ["O", 0.5692, 0.5764, 0.8665], ["Ti", 0.6519, 0.8902, 0.4201], ["Al", 0.5537, 0.2774, 0.3512], ["O", 0.7964, 0.7393, 0.5223], ["O", 0.0545, 0.2021, 0.5916], ["Al", 0.7481, 0.6666, 0.8576], ["O", 0.982, 0.2401, 0.378], ["Ti", 0.941, 0.2744, 0.6437], ["Ti", 0.053, 0.6921, 0.3426], ["O", 0.987, 0.1459, 0.6811], ["O", 0.6241, 0.4619, 0.7093], ["O", 0.0603, 0.2294, 0.4842], ["O", 0.9512, 0.5714, 0.295], ["O", 0.3767, 0.6111, 0.6442], ["O", 0.005, 0.4841, 0.8212], ["O", 0.5537, 0.6365, 0.762], ["Ti", 0.8307, 0.4482, 0.8114], ["Ti", 0.4502, 0.5127, 0.8162], ["O", 0.2184, 0.4455, 0.4148], ["Ti", 0.8684, 0.8106, 0.358], ["O", 0.286, 0.3915, 0.7147], ["O", 0.3411, 0.9545, 0.6263], ["O", 0.4602, 0.5252, 0.4558], ["O", 0.5986, 0.7985, 0.4791], ["O", 0.8634, 0.7411, 0.7207], ["O", 0.7537, 0.2688, 0.4701], ["O", 0.4845, 0.1954, 0.6903], ["O", 0.2402, 0.5889, 0.7544], ["Ti", 0.6865, 0.327, 0.6927], ["O", 0.8596, 0.7128, 0.907], ["H", 0.4853, 0.4857, 0.3243], ["H", 0.707, 0.5184, 0.1825], ["H", 0.2691, 0.6546, 0.3521], ["H", 0.066, 0.3221, 0.3662], ["H", 0.9573, 0.7532, 0.8989], ["H", 0.1715, 0.9137, 0.808], ["H", 0.8496, 0.1298, 0.7947], ["H", 0.7489, 0.3257, 0.8933]]}, "definitions": "The barrier for holes is the channel's valence edge less the insulator's, and that for electrons is the insulator's conduction edge less the channel's. By our own rule, the glass's valence edge passes over one filled level for every 20 anions, which in oxides usually puts it 0.2 to 0.7 eV under the highest, and with nitrogen can put it further. Its conduction edge passes over up to as many empty levels that are spread over fewer than ten atoms.", "run_times": ["r²SCAN and HSE06 on the channel in our DFT code, 2 runs (3 to 12 atoms): 8 to 30 s each on 16 vCPUs (AMD EPYC, Intel Xeon).", "melt, quench and vibrations of the glass with PET-MAD, 6 runs (106 atoms): 2,330 to 3,290 s each on 4 vCPUs (AMD EPYC).", "r²SCAN relaxation of the glass in our DFT code, 6 runs (106 atoms): 191 to 702 s each on 16 vCPUs (AMD EPYC, Intel Xeon).", "levels of the glass in our DFT code, once with HSE06 and twice with dielectric-dependent PBE0, 6 runs (106 atoms): 245 to 395 s each on 16 vCPUs (AMD EPYC).", "melt and quench of the film with PET-MAD, 16 runs (130 atoms): 1,498 to 1,637 s each on 4 vCPUs (AMD EPYC).", "relaxation of the sheet on the film with PET-MAD and D3, 16 runs (166 atoms): 417 to 901 s each on 4 vCPUs (AMD EPYC).", "r²SCAN+rVV10 relaxation of the stack in our DFT code, 16 runs (166 atoms): 62 to 197 s each on 16 vCPUs (AMD EPYC, Intel Xeon)."]}